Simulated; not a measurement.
{"formula": "Y5Rh2Sn", "space_group": "I4/mcm", "property": "Mössbauer parameters", "of": {"nucleus": "119Sn"}, "method": {"name": "r²SCAN", "program": "dft", "known_error": "In our tests its isomer shifts missed 27 measured ones by 0.12 mm/s on average, and its splittings were typically a quarter off, and too large for tin(II)."}, "notes": ["The parameters are for atoms at rest. Velocities are for the γ ray of 23.87 keV. The splitting has the sign of eQVzz, for the excited level's tabulated quadrupole moment Q of −132 mb (Stone, IAEA, INDC(NDS)-0833, 2021).", "The isomer shift is against CaSnO₃ or SnO₂, from the density at the nucleus by a straight line that is fitted to the measured shifts of 27 sites. How well it ranks similar crystals hasn't been tested.", "Spin–orbit coupling is left out, which can move the gradients at and beside Sn. In our tests it moved some heavy elements' by next to nothing, and Bi's in Bi₂Se₃ by over half."], "structure": {"cell": {"a": 7.771, "c": 13.45}, "sites": [["Y", "4c", 0, 0, 0], ["Y", "16l", 0.1583, 0.6583, 0.136], ["Rh", "8h", 0.3614, 0.8614, 0], ["Sn", "4a", 0, 0, 0.25]], "relaxed_in": "r²SCAN", "starting_structure": "a calculated one from the Alexandria database"}, "values": {"sites": {"Sn": {"isomer_shift_mm_per_s": 1.76, "quadrupole_splitting_mm_per_s": 0.21, "Vzz_1e21_V_per_m2": -2.53, "asymmetry": 0, "Vzz_axis": "along c (towards a neighbouring Y)"}}}, "ground_state": {"method": "r²SCAN", "program": "dft", "energy_above_hull_meV_per_atom": 33, "magnetic_order": "none"}, "notes_on_the_results": {"notes": ["By Löwdin's projections, Sn's valence shell holds 1.37 s and 3.44 p electrons, of which the p orbital along the axis of Vzz holds 1.15 electrons, and the two across it 1.14 each on average. These counts move charge from anions to cations, so they compare only between sites with like neighbours, and to about 0.03 electron. In our tests an imbalance of under 0.2 electron followed the gradient poorly. In a few test crystals an s electron was worth about +3.6 mm/s of shift, and a p electron −0.4."]}, "run_times": {"this_property": ["r²SCAN single point with electric field gradients (16 atoms, 8×8×8 k-mesh): 16 s on 16 vCPUs (AMD EPYC).", "r²SCAN single point with electric field gradients (16 atoms, 245 k-points): 27 s on 4 vCPUs (AMD EPYC).", "r²SCAN single point (16 atoms, 245 k-points): 43 s on 4 vCPUs (AMD EPYC).", "Together these used 8.9 vCPU-minutes."]}}